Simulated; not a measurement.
{"formula": "MnZnGa", "space_group": "Cmcm", "property": "electric field gradients and quadrupole couplings", "method": {"name": "r²SCAN", "program": "dft", "known_error": "In our tests on 74 crystals, none a known magnet or with a U, 83 quadrupole couplings lay typically 10% from the measured ones, but small ones can be far off, and in four salts with nearly degenerate d orbitals Fe's Mössbauer splittings were mostly 1.6 to 3 times too large."}, "notes": ["The gradients are for atoms at rest. Vzz is the tensor's principal value of largest size. A coupling is the size of eQVzz/h, for the isotope's tabulated quadrupole moment Q (Stone, IAEA, INDC(NDS)-0833, 2021).", "The gradients are those of the magnetic state, whose order, uneven filling of the orbitals or slight distortion can give a site a gradient or an asymmetry that the structure's symmetry forbids. Where it makes a site's atoms differ, the largest is given. An NQR line leaves out the hyperfine field of that order, which would split it.", "The remaining notes are on the crystal's structure and ground state.", "A non-collinear magnetic order, of which none was calculated, may be lower.", "r²SCAN can give a metal moments that are too large, or that the real one lacks, and can choose the wrong order.", "r²SCAN's large moments on Mn made several metals' volumes over 5% too large in our tests."], "caution": "Some of these results are doubtful; see the notes after them.", "values": {"sites": {"Mn": {"Vzz_1e21_V_per_m2": 4.32, "asymmetry": 0.11, "isotope": "55Mn", "quadrupole_coupling_size_MHz": 34.5, "highest_NQR_line_MHz": 10.3}, "Zn": {"Vzz_1e21_V_per_m2": -0.96, "asymmetry": 0.23, "isotope": "67Zn", "quadrupole_coupling_size_MHz": 2.84, "highest_NQR_line_MHz": 0.843}, "Ga": {"Vzz_1e21_V_per_m2": 1.03, "asymmetry": 0.16, "Vzz_axis": "at 75° to its shortest bond (to Mn)", "isotope": "69Ga", "quadrupole_coupling_size_MHz": 4.26, "highest_NQR_line_MHz": 2.14}}}, "structure": {"cell": {"a": 3.92, "b": 11.363, "c": 3.9}, "sites": [["Mn", "4c", 0, 0.2484, 0.25], ["Zn", "4c", 0, 0.9145, 0.25], ["Ga", "4c", 0, 0.5916, 0.25]], "relaxed_in": "r²SCAN", "starting_structure": "a calculated one from the Alexandria database"}, "ground_state": {"method": "r²SCAN", "program": "dft", "energy_above_hull_meV_per_atom": 76, "magnetic_order": "antiferromagnetic"}, "notes_on_the_results": {"notes": ["By Löwdin's projections, Ga's p orbital along the axis of Vzz holds 0.92 electrons, and the two across it 1.01 each on average. These counts move charge from anions to cations, so they compare only between sites with like neighbours, and to about 0.03 electron. In our tests an imbalance of under 0.2 electron followed the gradient poorly.", "At Mn and Zn, a coarser mesh of k-points may change the gradient by up to a quarter, or by 0.04 × 10²¹ V/m² where it is small.", "The remaining notes are on the crystal's structure and ground state.", "In its magnetic order, a distortion strains the crystal by up to 0.4% and shifts atoms by up to 0.04 Å, which is averaged out in the structure that is given."]}, "run_times": {"this_property": ["r²SCAN single point with electric field gradients, 2 runs (12 atoms, spin-polarised): 29 s (540 k-points) and 74 s (1,024 k-points) on 16 vCPUs (Intel Xeon).", "r²SCAN single point (12 atoms, 540 k-points, spin-polarised): 48 s on 16 vCPUs (Intel Xeon).", "Together these used 40 vCPU-minutes."]}}